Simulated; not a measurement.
{"formula": "Ba4SbBr3", "space_group": "P2/c", "property": "Bader charges", "method": {"name": "r²SCAN+rVV10, with Bader's analysis of the density", "program": "our DFT code", "known_error": "In our tests on over 100 crystals, our DFT code's and VASP's mean charges of an element differed by 0.01 e in the median, and by about 0.3 e at most, in perchlorates, where our DFT code's match a calculation with all the electrons."}, "notes": ["Sites are numbered by element in the order of the structure's list, and are given only where an element's atoms differ by 0.05 e or more.", "A Bader charge is not an oxidation state: in a salt it's usually smaller, and in an alloy it also counts how the atoms share the space.", "Our own script averages the atoms' charges, and gives any maximum of the density on a bond between two like atoms of a non-metal or metalloid to those atoms.", "Electrons between the atoms, as in an electride, count as an atom's unless the density has a maximum there.", "The values leave out spin–orbit coupling."], "values": {"mean_charges_e": {"Ba": 1.23, "Sb": -1.95, "Br": -0.99}, "charges_of_unlike_sites_e": {"Br1": -0.99, "Br2": -0.97, "Br3": -1.03}, "mean_basin_volumes_Å3": {"Ba": 31.4, "Sb": 56.6, "Br": 40.5}}, "structure": {"cell": {"a": 8.161, "b": 9.51, "c": 8.303, "beta": 109.64}, "sites": [["Ba", "4g", 0.2458, 0.1226, 0.4979], ["Ba", "4g", 0.2518, 0.3785, 1.0012], ["Sb", "2e", 0, 0.8662, 0.25], ["Br", "2e", 0, 0.3762, 0.25], ["Br", "2f", 0.5, 0.126, 0.25], ["Br", "2f", 0.5, 0.6283, 0.25]], "relaxed_in": "r²SCAN+rVV10", "starting_structure": "a calculated one from the Alexandria database"}, "ground_state": {"method": "r²SCAN+rVV10", "program": "our DFT code", "energy_above_hull_meV_per_atom": 29, "magnetic_order": "none"}, "run_times": {"this_property": ["Our DFT code, r²SCAN+rVV10 single point with Bader charges (16 atoms, 144 k-points): 39 s on 16 vCPUs (Intel Xeon)."]}}